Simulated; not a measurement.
{"formula": "Rb3CeNb2O8", "space_group": "P-3m1", "property": "electric field gradients and quadrupole couplings", "method": {"name": "r²SCAN+U (U = 1 eV on Ce)", "program": "dft", "known_error": "In our tests on 74 crystals, none a known magnet or with a U, 83 quadrupole couplings lay typically 10% from the measured ones, but small ones can be far off, and in four salts with nearly degenerate d orbitals Fe's Mössbauer splittings were mostly 1.6 to 3 times too large."}, "notes": ["The gradients are for atoms at rest. Vzz is the tensor's principal value of largest size. A coupling is the size of eQVzz/h, for the isotope's tabulated quadrupole moment Q (Stone, IAEA, INDC(NDS)-0833, 2021). A site's number counts its element's sites in the structure's order.", "Spin–orbit coupling is left out, which can move the gradients at and beside Ce. In our tests it moved some heavy elements' by next to nothing, and Bi's in Bi₂Se₃ by over half.", "The gradients are those of the magnetic state, whose order, uneven filling of the orbitals or slight distortion can give a site a gradient or an asymmetry that the structure's symmetry forbids. Where it makes a site's atoms differ, the largest is given. An NQR line leaves out the hyperfine field of that order, which would split it.", "The remaining notes are on the crystal's structure and ground state.", "In our tests on UO₂, CeO₂ and CeF₃, the gap in r²SCAN+U was about 1 to 3 eV too narrow (against the measured gaps in Chen and Kaltsoyannis, J. Phys. Chem. C 126, 11426, 2022; Lukens et al., Chemical Science, 2023; and Itoh et al., Journal of Luminescence, 2009).", "r²SCAN+U can choose the wrong magnetic order, or give one to a crystal that really has none."], "caution": "The crystal's structure or ground state is in some doubt; see the notes after the results.", "structure": {"cell": {"a": 6.314, "c": 7.971}, "sites": [["Rb", "1a", 0, 0, 0], ["Rb", "2d", "1/3", "2/3", 0.3226], ["Ce", "1b", 0, 0, 0.5], ["Nb", "2d", "1/3", "2/3", 0.7665], ["O", "2d", "1/3", "2/3", 0.9909], ["O", "6i", 0.1737, 0.8263, 0.681]], "relaxed_in": "r²SCAN+U (U = 1 eV on Ce)", "starting_structure": "a calculated one, made by putting other elements into a structure from the Materials Project or the Crystallography Open Database and relaxing it with the learned potential PET-OMat"}, "values": {"sites": {"Rb1": {"Vzz_1e21_V_per_m2": -3.21, "asymmetry": 0.0, "isotope": "87Rb", "quadrupole_coupling_size_MHz": 10.4, "highest_NQR_line_MHz": 5.18}, "Rb2": {"Vzz_1e21_V_per_m2": -2.47, "asymmetry": 0.0, "isotope": "87Rb", "quadrupole_coupling_size_MHz": 7.97, "highest_NQR_line_MHz": 3.99}, "Ce": {"Vzz_1e21_V_per_m2": null}, "Nb": {"Vzz_1e21_V_per_m2": -4.23, "asymmetry": 0.0, "Vzz_axis": "along c (towards a neighbouring O)", "isotope": "93Nb", "quadrupole_coupling_size_MHz": 32.7, "highest_NQR_line_MHz": 5.45}, "O1": {"Vzz_1e21_V_per_m2": -1.32, "asymmetry": 0.0, "isotope": "17O", "quadrupole_coupling_size_MHz": 0.815, "highest_NQR_line_MHz": 0.245}, "O2": {"Vzz_1e21_V_per_m2": -0.92, "asymmetry": 0.46, "isotope": "17O", "quadrupole_coupling_size_MHz": 0.571, "highest_NQR_line_MHz": 0.165}}}, "ground_state": {"method": "r²SCAN+U", "program": "dft", "energy_above_hull_meV_per_atom": 1, "magnetic_order": "ferromagnetic", "kind_of_order_is_decided_in_this_method": false}, "notes_on_the_results": {"notes": ["In 10²¹ V/m², Vzz comes out as −6.5 (asymmetry 0.00) at Ce. That isn't given as a value, since the f shell may be partly filled, and this calculation can't be relied on for which of its orbitals are filled.", "By Löwdin's projections, Nb's d orbitals hold 3.26 electrons, and dxy + dx²−y² − (dxz + dyz)/2 − dz² is −0.14, with z along the axis of Vzz. These counts move charge from anions to cations, so they compare only between sites with like neighbours, and to about 0.03 electron. A positive imbalance makes Vzz more positive, but uneven p orbitals, which aren't counted, often outweigh it.", "The remaining notes are on the crystal's structure and ground state.", "The magnetic order is undecided, since the lowest states are too close to rank with confidence.", "The electrons with a U may settle in several states, and this is the lowest that a search found in this cell."]}, "run_times": {"this_property": ["r²SCAN+U single point with electric field gradients (14 atoms, 144 k-points, spin-polarised): 62 s on 4 vCPUs (Intel Xeon).", "r²SCAN+U single point (14 atoms, 144 k-points, spin-polarised): 94 s on 4 vCPUs (Intel Xeon).", "Together these used 10 vCPU-minutes."]}}